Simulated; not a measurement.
{"formula": "BaAuGa2Ge", "space_group": "P4mm", "property": "optical response and colour of a metal", "method": {"name": "r²SCAN", "program": "dft", "known_error": "In our tests on 21 metals, its reflectance near 633 nm missed the measured one by 4 percentage points in the median, but by 19 to 28 in copper, TiN and AuAl₂, and in an earlier test by 38 in VN."}, "notes": ["The spectrum is that of independent particles, without local fields or spin–orbit coupling. The free electrons' damping isn't calculated, but taken as 0.1 eV. The transitions between bands are smeared by 0.1 eV, and their lifetimes, which would smooth peaks and dips, are left out.", "A reflectance is a flat surface's at normal incidence, and the colour is that of its mirror reflection in daylight. They and ε are means over polarisations. The film is free-standing and has that mean ε, and the sunlight is AM1.5G. The sphere is far smaller than the wavelength, and a value for a range is a mean over photon energy. The dip is the lowest clear local minimum from 390 to 750 nm, and its place is only rough.", "r²SCAN puts the filled d bands of Au too high, so any transitions from them begin too low, in a true metal by some tenths of an eV.", "The lowest plasmon is taken as the first energy at which ε₁ rises through zero with an ε₂ under 2, or under 5 if that zero is sharp. The strongest peak of energy loss can lie far higher. Over 8 eV ε₁ often grazes zero, so the plasmon can be many eV wide, and another zero could have counted. Its energy hasn't been tested against measurement."], "values": {"unscreened_plasma_energy_of_free_electrons_eV": 4.33, "least_unscreened_plasma_energy_over_polarisations_eV": 2.97, "polarisation_of_plasmon_and_onset": "across c", "lowest_plasmon_eV": 11.81, "interband_onset_eV": null, "reflectance_percent": {"450 nm": 50, "550 nm": 53, "633 nm": 59, "650 nm": 60}, "permittivity_at_633_nm": {"ε1": -5.9, "ε2": 14}, "dip_in_reflectance": {"wavelength_nm": 460, "reflectance_percent": 49}, "interband_ε2": {"0.5 eV": 102, "0.75 eV": 52, "1 eV": 33, "1.25 eV": 23, "1.5 eV": 19, "2 eV": 13, "3 eV": 13, "5 eV": 6.1}, "plasmonic_quality_−ε1/ε2_at_633_nm": 0.43, "colour_CIELAB": {"L*": 79, "a*": 2, "b*": 4, "C*": 5}, "sunlight_absorbed_by_an_opaque_piece_percent": 37, "daylight_through_a_10_nm_film_percent": 31, "width_of_hyperbolic_range_eV": 0.0, "absorption_of_a_small_sphere_in_water_um2_per_um3": {"400 to 700 nm": 17, "700 to 1350 nm": 5.5}, "mean_interband_ε2_from_800_to_2500_nm": 40}, "structure": {"cell": {"a": 4.596, "c": 10.744}, "sites": [["Ba", "1a", 0, 0, 0], ["Ba", "1b", 0.5, 0.5, 0.4951], ["Au", "1a", 0, 0, 0.3633], ["Au", "1b", 0.5, 0.5, 0.8693], ["Ga", "1a", 0, 0, 0.61], ["Ga", "1b", 0.5, 0.5, 0.1138], ["Ga", "2c", 0.5, 0, 0.7461], ["Ge", "2c", 0.5, 0, 0.2443]], "relaxed_in": "r²SCAN", "starting_structure": "a calculated one, made by putting other elements into a structure from the Materials Project or the Crystallography Open Database and relaxing it with the learned potential PET-OMat"}, "ground_state": {"method": "r²SCAN", "program": "dft", "energy_above_hull_meV_per_atom": 36, "magnetic_order": "none"}, "notes_on_the_results": {"notes": ["The free electrons' plasma energy is 4.33 eV (4.9 across c and 3.0 along c). The plasmon is given for light polarised across c, where the crystal conducts best. With the transitions between bands, the lowest plasmon lies at 11.81 eV, where that polarisation's ε₁ rises through zero and ε₂, with the free electrons' part, is 0.83.", "For light polarised across c, the ε₂ of the transitions between bands is already over 1 at 0.3 eV, the lowest energy that is looked at, so no onset is given. A clear window, in which it stays under 1 just above the plasmon, is looked for only where the plasmon lies under 5 eV.", "At 633 nm, by axis, ε is −11 + 14i across c and 5.2 + 14i along c. Depending on the polarisation, it reflects 68% across c and 43% along c, a contrast of 25 points.", "The absorption of a small sphere of it in water has no strong, clear peak between 0.5 and 5 eV, but rises to 92 μm² per μm³ by 5 eV. The sphere's plasmon needs ε₁ near −3.5 and a small ε₂.", "From 1.51 eV to 3.26 eV, ε₁ is negative for one polarisation and positive for another, and that is the widest of several such stretches. But to count as hyperbolic it has to be larger in size than ε₂ in both, and no such range is 0.05 eV wide. Within that stretch it comes nearest at 2.20 eV, where ε is −5.8 + 13i across c and 5.8 + 14i along c.", "The remaining notes are on the crystal's structure and ground state.", "The crystal lies 36 meV per atom above another structure of this formula, one built by analogy with a form of BaAuIn₂Ge, in space group I4mm."]}, "run_times": {"this_property": ["r²SCAN single point with independent-particle optics (10 atoms, 256 k-points, 128-point k-mesh for the optics, 144 bands, k·p interpolation between the k-points): 2.6 min on 4 vCPUs (AMD EPYC)."]}}